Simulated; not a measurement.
{"formula": "Sr8Pd5Au", "space_group": "I-4", "property": "orbital make-up of the electronic states", "method": {"name": "r²SCAN, with Löwdin's projections of the states", "program": "our DFT code", "known_error": "In our tests on 61 crystals, our DFT code and VASP agreed within 0.05 eV on a centre and 1 point on a share nine times in ten, but another choice of orbitals often changes a share by 10 to 60% of itself, and typically moves a centre by 0.1 eV, or by 0.3 for an early metal's d and 0.7 for a metal's p."}, "notes": ["Our DFT code projects the states on free atoms' orbitals, made orthogonal by Löwdin's method, and our own script averages over energy, so counts and shares are approximate.", "A shell's centre is the mean energy of the middle 80% of its filled states, over all its element's atoms, and its marks are the means around their 10% and 90% points. Its count includes its share of the bonds, so a formally empty shell has one too.", "Energies are from the Fermi level, and states are counted down to −12 eV. A shell may have gaps between its marks, so its centre is a mean and needn't be a level. Weight in a distant band can pull a mark far out, and the centre too.", "Densities of states are of both spins, and are converged to about 5%, except beside narrow peaks and in dips. Those at the Fermi level are averaged over about 0.1 eV, so beside a steep edge they take in its tail.", "The rest of the states lies in shells that aren't named, such as most elements' outer s, or in no orbital, as between the atoms. Most metals' empty p shells aren't projected on, so their neighbours' counts and shares take in part of that weight.", "The empty d shell of Sr is projected on for the shares, and not for the counts.", "The d shell of Sr is wide enough to take in part of the neighbours' states, so its weight at the Fermi level can be too high.", "These states are calculated without spin–orbit coupling, which would split Au 5d."], "values": {"filled_shells": {"Pd 4d": {"electrons_per_atom": 9.8, "centre_eV": -2.66, "lower_mark_eV": -3.0, "upper_mark_eV": -2.4}, "Au 5d": {"electrons_per_atom": 9.9, "centre_eV": -4.79, "lower_mark_eV": -4.9, "upper_mark_eV": -4.7}}, "states_at_the_fermi_level_per_eV_per_atom": 0.4, "mean_states_per_eV_per_atom_in_ranges_from_the_fermi_level": {"−1.5 to 0 eV": 0.25, "−0.3 to 0 eV": 0.38, "0 to 0.3 eV": 0.47, "0 to 1.5 eV": 0.67}, "shares_at_the_fermi_level_percent": {"Sr 4d": 61, "Pd 4d": 5, "the rest": 34}, "states_at_the_fermi_level_per_eV_per_atom_of_its_element": {"Sr 4d": 0.42, "Pd 4d": 0.052, "Au 5d": 0.022}}, "structure": {"cell": {"a": 9.436, "c": 9.374}, "sites": [["Sr", "8g", 0.0638, 0.3128, 0.9375], ["Sr", "8g", 0.067, 0.1806, 0.3121], ["Pd", "2a", 0, 0, 0], ["Pd", "8g", 0.1279, 0.2488, 0.6247], ["Au", "2c", 0, 0.5, 0.25]], "relaxed_in": "r²SCAN", "starting_structure": "a calculated one from the Alexandria database"}, "ground_state": {"method": "r²SCAN", "program": "our DFT code", "energy_above_hull_meV_per_atom": 52, "magnetic_order": "none"}, "notes_on_the_results": {"notes": ["Within 1.5 eV of the Fermi level the density of states, per eV and atom and averaged over about 0.1 eV, is highest (1.00) at +1.15 eV. Unaveraged, it is under 0.002, as in a gap or a very light band, from about −1.18 to −0.88 eV."]}, "run_times": {"this_property": ["Our DFT code, r²SCAN single point with density of states, 2 runs (14 atoms, 6×6×6 k-mesh, 10×10×10 k-mesh for the density of states): 1.9 min each on 16 vCPUs (AMD EPYC).", "Of these, the runs added for the analysis of the shells (methods run: r²SCAN) used 30 vCPU-minutes.", "Of these, the runs added for the analysis of the Fermi level (methods run: r²SCAN) used 30 vCPU-minutes.", "A calculation may also rest on runs that weren't added for it."]}}